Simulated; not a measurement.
{"formula": "SrY3Fe", "space_group": "Pm-3m", "property": "orbital make-up of the electronic states", "method": {"name": "r²SCAN, with Löwdin's projections of the states", "program": "our DFT code", "known_error": "In our tests on 61 crystals, our DFT code and VASP agreed within 0.05 eV on a centre and 1 point on a share nine times in ten, but another choice of orbitals often changes a share by 10 to 60% of itself, and typically moves a centre by 0.1 eV, or by 0.3 for an early metal's d and 0.7 for a metal's p."}, "notes": ["Our DFT code projects the states on free atoms' orbitals, made orthogonal by Löwdin's method, and our own script averages over energy, so counts and shares are approximate.", "A shell's centre is the mean energy of the middle 80% of its filled states, over all its element's atoms, and its marks are the means around their 10% and 90% points. Its count includes its share of the bonds, so a formally empty shell has one too.", "Energies are from the Fermi level, and states are counted down to −12 eV, or −17 for Y 4d. A shell may have gaps between its marks, so its centre is a mean and needn't be a level. Weight in a distant band can pull a mark far out, and the centre too.", "Densities of states are of both spins, and are converged to about 5%, except beside narrow peaks and in dips. Those at the Fermi level are averaged over about 0.1 eV, so beside a steep edge they take in its tail.", "The rest of the states lies in shells that aren't named, such as most elements' outer s, or in no orbital, as between the atoms. Most metals' empty p shells aren't projected on, so their neighbours' counts and shares take in part of that weight.", "The empty d shell of Sr is projected on for the shares, and not for the counts.", "The d shells of Sr and Y are wide enough to take in part of the neighbours' states, so their weight in the filled states and at the Fermi level can be too high.", "The remaining notes are on the crystal's structure and ground state.", "r²SCAN puts the magnetic metals Cr, Fe and Co too low in energy beside many of their compounds, so one that has been made can seem unstable, most of all where that element is among its competing phases.", "r²SCAN can give a metal moments that are too large, or that the real one lacks, and can choose the wrong order."], "structure": {"cell": {"a": 5.468}, "sites": [["Sr", "1a", 0, 0, 0], ["Y", "3c", 0, 0.5, 0.5], ["Fe", "1b", 0.5, 0.5, 0.5]], "relaxed_in": "r²SCAN", "starting_structure": "a calculated one from the Alexandria database"}, "values": {"filled_shells": {"Y 4d": {"electrons_per_atom": 2.1, "centre_eV": -1.28, "lower_mark_eV": -2.4, "upper_mark_eV": -0.4}, "Fe 3d": {"electrons_per_atom": 7.0, "centre_eV": -1.65, "lower_mark_eV": -2.4, "upper_mark_eV": -0.6}}, "states_at_the_fermi_level_per_eV_per_atom": 0.74, "mean_states_per_eV_per_atom_in_ranges_from_the_fermi_level": {"−1.5 to 0 eV": 1.23, "−0.3 to 0 eV": 0.53, "0 to 0.3 eV": 1.05, "0 to 1.5 eV": 1.25}, "shares_at_the_fermi_level_percent": {"Y 4d": 59, "Sr 4d": 19, "Fe 3d": 7, "the rest": 14}, "states_at_the_fermi_level_per_eV_per_atom_of_its_element": {"Sr 4d": 0.72, "Y 4d": 0.74, "Fe 3d": 0.28}}, "ground_state": {"method": "r²SCAN", "program": "our DFT code", "energy_above_hull_meV_per_atom": 190, "magnetic_order": "ferrimagnetic"}, "notes_on_the_results": {"notes": ["Within 1.5 eV of the Fermi level the density of states, per eV and atom and averaged over about 0.1 eV, is highest (1.82) at +0.45 eV. It stays above half of that from +0.08 to +1.03 eV. Within 1.5 eV of the Fermi level it is lowest (0.41) at −0.25 eV."]}, "run_times": {"this_property": ["Our DFT code, r²SCAN single point with density of states, 2 runs (5 atoms, 7×7×7 k-mesh, 12×12×12 k-mesh for the density of states, spin-polarised): 52 s each on 4 vCPUs (Intel Xeon).", "Of these, the runs added for the analysis of the shells (methods run: r²SCAN) used 3.5 vCPU-minutes.", "Of these, the runs added for the analysis of the Fermi level (methods run: r²SCAN) used 3.5 vCPU-minutes.", "A calculation may also rest on runs that weren't added for it."]}}